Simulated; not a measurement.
{"formula": "HfZr2Ga2", "space_group": "P4/mbm", "property": "magnetic ground state among collinear orders", "method": {"name": "r²SCAN", "program": "dft", "known_error": "On metals with no moment on V to Ni or in an f shell in our tests, it told rightly whether a magnet has a net moment or is an antiferromagnet in 4 of 7, gave moments to 7 of 18 that have no magnetic order, and made weak magnets' moments several times too large. Its competing phases and elements may have used any of our builds. Put on one zero, their energies agreed within 0.13 meV per atom in nine of ten, but about one magnetic run in fifty ended in another state."}, "notes": ["The moments are spins alone, and a site's is that within a sphere whose radius is about 0.4 of its atom's shortest bond.", "The values with spin–orbit coupling rest on a further run, with no atom moved and the spins started along c. All the others leave it out."], "caution": "Some of these results are doubtful; see the notes after them.", "values": {"magnetic_order": "ferromagnetic", "kind_of_order_is_decided_in_this_method": false, "net_moment_μB_per_formula_unit": 1.04, "magnetisation_T": 0.12, "site_moments_μB": {"Hf": 0.26, "Zr": 0.14}, "spin_polarisation_at_fermi_level_percent": -19, "with_spin_orbit": {"sizes_of_spin_moments_μB": {"Hf": 0.26}, "net_spin_moment_μB_per_formula_unit": 1.05}, "without_it_on_the_same_k_points": {"sizes_of_spin_moments_μB": {"Hf": 0.27}, "net_spin_moment_μB_per_formula_unit": 1.1}, "list_of_orders": [{"order": "parallel spins", "energy_meV_per_magnetic_atom": 0}, {"order": "spins opposed in all of the Hf–Hf pairs at 3.76 Å (0.4 μB on Hf and no moment on Zr)", "energy_meV_per_magnetic_atom": 0.4}, {"order": "spins opposed in all of the Zr–Zr pairs at 3.78 Å (no moment on Hf)", "energy_meV_per_magnetic_atom": 0.8}]}, "structure": {"cell": {"a": 7.257, "c": 3.741}, "sites": [["Hf", "2a", 0, 0, 0], ["Zr", "4h", 0.1754, 0.6754, 0.5], ["Ga", "4g", 0.3757, 0.8757, 0]], "relaxed_in": "r²SCAN", "starting_structure": "a calculated one from the Alexandria database"}, "ground_state": {"method": "r²SCAN", "program": "dft", "energy_above_hull_meV_per_atom": 0}, "notes_on_the_results": {"notes": ["By their coarse meshes of k-points, the list's energies can be several meV off.", "The polarisation is averaged over about 0.1 eV, and is negative since it favours the minority spin.", "The magnetic order is undecided, since the lowest states are too close to rank with confidence. One of them has opposed spins and no net moment, and the values are for another. DFT often gives a metal weak moments that the real one lacks, so this one's may not be real.", "This is the lowest state found from 18 collinear starts. The list's distances and energies, per Hf or Zr atom, are from rougher runs with fewer k-points, on the structure relaxed from parallel spins. With the two compared states relaxed and with the full k-points, the best other state lies 1.1 meV per Hf or Zr atom higher. The list leaves out the state without moments, which lies at +5.4."]}}